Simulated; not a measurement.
{"formula": "NiF4", "space_group": "C2/m", "property": "effective masses", "method": {"name": "r²SCAN+U+rVV10 without spin–orbit coupling or phonons, as the bare bands' conductivity masses, averaged over each edge's carriers at 300 K", "program": "The DFT code and BoltzTraP2 26.3.1"}, "notes": ["The layers lie in the ab plane.", "A carrier's mass is the harmonic mean over directions.", "The distance to the next band is the least at one k-point, among the states within 0.1 eV of the edge.", "A density-of-states mass is that of one band with both spins which would hold as many carriers.", "The moments are held in their order, which a real crystal may have lost at 300 K. Another order, even of nearly the same energy, can halve or double a heavy mass.", "Values are capped at 50 mₑ. A heavier mass is only rough, and the interpolation's noise can make it far too light.", "These masses can depend strongly on the U, and with the same U two codes differed by a quarter in one of our tests. Real carriers in such a crystal may hop as small polarons, which are left out.", "Coordinates of k are in the reciprocal axes of the conventional cell.", "The remaining notes are on the crystal's structure and ground state.", "In our tests on five chlorides and bromides, the gap in r²SCAN with a U was up to 1.5 eV too narrow. We have tested no fluoride, whose gap may be several eV too narrow.", "r²SCAN+U+rVV10 can choose the wrong magnetic order, or give one to a crystal that really has none."], "caution": "Some of these results are doubtful; see the notes after them.", "structure": {"cell": {"a": 5.3, "b": 3.057, "c": 7.712, "beta": 98.38}, "sites": [["Ni", "2a", 0, 0, 0], ["F", "4i", 0.3063, 0, 0.873], ["F", "4i", 0.4612, 0, 0.5832]], "relaxed_in": "r²SCAN+U+rVV10 (U = 2.4 eV on Ni)", "starting_structure": "a calculated one from the Alexandria database"}, "values": {"electron_mass_mₑ": 2.5, "electron_masses_by_direction_mₑ": {"at 14° from c": 1.4, "along b": 3.8, "at 14° from the normal to the bc plane": 5.1}, "electron_mass_within_layers_mₑ": 3.7, "electron_density_of_states_mass_mₑ": 2.0, "effective_density_of_conduction_states_at_300_K_per_cm3": 6.9e+19, "conduction_bottom_at": "zone-boundary point k = (0, 0, 0.5)", "distance_to_the_next_conduction_band_of_its_spin_eV": 1.38, "distance_to_the_conduction_bottom_of_the_other_spin_eV": 0.03, "hole_mass_mₑ": 8.0, "hole_masses_by_direction_mₑ": {"along b": 5.3, "along a": 5.5, "normal to the ab plane": "over 50"}, "hole_mass_within_layers_mₑ": 5.4, "hole_density_of_states_mass_mₑ": 13, "effective_density_of_valence_states_at_300_K_per_cm3": 1.1e+21, "valence_top_at": "Γ", "distance_to_the_next_valence_band_of_its_spin_eV": 0.0, "distance_to_the_valence_top_of_the_other_spin_eV": 0.0}, "ground_state": {"method": "r²SCAN+U+rVV10", "program": "dft", "energy_above_hull_meV_per_atom": 140, "magnetic_order": "ferromagnetic", "kind_of_order_is_decided_in_this_method": false}, "notes_on_the_results": {"notes": ["The valence band comes within 0.02 eV of its top at the zone-boundary point k = (0, 0, 0.5) too.", "Holes, whose edge lies at Γ: 5.33 mₑ along b, 5.46 along a and 240 normal to the ab plane, with a harmonic mean of 8.00. Within the layers the mass runs from 5.33 mₑ along b to 5.46 along a, with a harmonic mean of 5.39. Their band comes within 0.02 eV of that edge at the zone-boundary point k = (0, 0, 0.5), where the gap counts as direct. Their density-of-states mass, that of one band with both spins which would hold as many carriers as all their valleys do, is 12.5 mₑ. Two bands of one spin meet at the edge, to within 5 meV. The other spin's edge lies at about the same level.", "HSE06 puts a band edge in another valley, so the masses may differ from these.", "The remaining notes are on the crystal's structure and ground state.", "Another structure of this formula, one built by analogy in space group I4_1md, lies 77 meV per atom below the crystal.", "The magnetic order is undecided, since the lowest states are too close to rank with confidence."], "on_the_method": {"known_error": "We have no test on magnets or on bands as narrow as its holes', whose masses depend strongly on the functional and the U, and whose real carriers often hop as small polarons."}}, "run_times": {"this_property": ["r²SCAN+U+rVV10 single point with band energies, 5 runs (5 atoms, 576 k-points, spin-polarised): from 9 s (bands at 238 k-points) to 14 s (bands at 320 k-points) on 16 vCPUs (AMD EPYC), summing to 52 s.", "BoltzTraP2, band interpolation and Boltzmann transport (5 atoms, 8 bands, 713 irreducible k-points): 27 s on 4 vCPUs (AMD EPYC).", "Together these used 16 vCPU-minutes."]}}